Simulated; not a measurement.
{"formula": "Sr2YAlS5", "space_group": "Cmc2_1", "property": "refractive index and optical absorption", "method": {"name": "r²SCAN by independent particles, moved to HSE06's gap, without excitons, local fields, phonons or spin–orbit coupling", "program": "dft", "known_error": "In our tests on 54 crystals with direct gaps over 1.2 eV, it missed the refractive index measured below the gap by 3% on average, while Abbe numbers were about a quarter too high, and absorption near the edge was often only half the measured."}, "notes": ["The onsets share the error of HSE06's gap. In our tests on 150 semiconductors to which it gave 1 to 4 eV, HSE06 missed the measured gap by 0.3 eV on average, and was up to about 1 eV too narrow in ionic ones.", "The remaining notes are on the crystal's structure and ground state.", "The gap in r²SCAN is typically 20 to 30% too narrow, by our tests."], "values": {"refractive_index_at_long_wavelengths": 2.21, "electronic_permittivity": 4.88, "refractive_index_at_589_nm": 2.3, "refractive_index_at_589_nm_by_polarisation": {"along a": 2.32, "along b": 2.28, "along c": 2.29}, "birefringence_at_long_wavelengths": 0.027, "birefringence_at_589_nm": 0.034, "abbe_number": 19, "onset_of_direct_absorption_at_1_per_μm_eV": 3.68, "onset_above_band_gap_eV": 0.57, "onset_of_direct_absorption_at_10_per_μm_eV": 4.22, "direct_absorption_at_589_nm_per_μm": 0, "efficiency_of_an_ideal_solar_cell_0.5_μm_thick_by_direct_absorption_percent": 0.8}, "structure": {"cell": {"a": 3.943, "b": 17.657, "c": 12.423}, "sites": [["Sr", "4a", 0, 0.1146, 0], ["Sr", "4a", 0, 0.1262, 0.3548], ["Y", "4a", 0, 0.2066, 0.6523], ["Al", "4a", 0, 0.4437, 0.253], ["S", "4a", 0, 0.0427, 0.6549], ["S", "4a", 0, 0.2935, 0.0056], ["S", "4a", 0, 0.3196, 0.3066], ["S", "4a", 0, 0.3547, 0.6745], ["S", "4a", 0, 0.4975, 0.9086]], "relaxed_in": "r²SCAN", "starting_structure": "a calculated one from the Alexandria database"}, "ground_state": {"method": "r²SCAN", "program": "dft", "energy_above_hull_meV_per_atom": 20, "magnetic_order": "none"}, "notes_on_the_results": {"notes": ["Every transition is moved up by 0.56 eV, which makes the least direct gap 3.30 eV, as in HSE06. The band gap in HSE06 is 3.12 eV, and without phonons nothing is absorbed between the two.", "The transition across r²SCAN's least direct gap, at Γ, is forbidden or nearly so: its Kane energy 2|p|²/m is under 0.01 eV. The first transition at that point whose mean Kane energy is 1 eV or more lies 0.81 eV higher.", "Direct absorption that is under 1 per μm, but can still matter in a thick piece, begins at the least direct gap of 3.30 eV.", "The polarisations' onsets lie close together: their spread, from where one reaches 1 per μm to where all do, is 0.05 eV.", "Up to 10 eV, the mean ε₂, smoothed, has a peak of 8.8 at 7.2 eV.", "Sunlight (AM1.5G) offers 1.3 mA/cm² above the band gap of 3.12 eV, of which a film 500 nm thick on a mirror, with no reflection at its front, absorbs 0.3 by direct transitions. With only the radiative loss of a perfect absorber with that gap, a film's efficiency would be 0.8%."]}, "run_times": {"this_property": ["HSE06 single point with band energies (18 atoms, 24 k-points, bands at 2 k-points): 40 s on 16 vCPUs (AMD EPYC).", "r²SCAN single point with independent-particle optics, 2 runs (18 atoms, 81 k-points): 55 s (1 k-point for the optics, 66 empty bands) and 12 min (110 empty bands) on 4 vCPUs (AMD EPYC).", "Together these used 61 vCPU-minutes."]}}